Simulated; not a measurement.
{"formula": "CsAgBaBr4", "space_group": "P2_1/m", "property": "band gap", "method": {"name": "HSE06, without phonons or spin–orbit coupling, but for the values that name the coupling", "program": "dft"}, "notes": ["Coordinates of k are in the reciprocal axes of the conventional cell."], "values": {"band_gap_eV": 4.14, "gap_type": "indirect", "valence_top_at": "zone-boundary point k = (0.5, 0, 0)", "conduction_bottom_at": "Γ", "least_direct_gap_eV": 4.2, "least_direct_gap_at": "Γ", "band_gap_with_spin_orbit_eV": 4.12}, "structure": {"cell": {"a": 7.306, "b": 7.383, "c": 9.888, "beta": 110.47}, "sites": [["Cs", "2e", 0.2304, 0.25, 0.0562], ["Ag", "2e", 0.7707, 0.25, 0.691], ["Ba", "2e", 0.2391, 0.25, 0.5577], ["Br", "2e", 0.5677, 0.25, 0.409], ["Br", "2e", 0.5903, 0.25, 0.8753], ["Br", "4f", 0.035, 0.5146, 0.7236]], "relaxed_in": "r²SCAN+rVV10", "starting_structure": "a calculated one from the Alexandria database"}, "ground_state": {"method": "r²SCAN+rVV10", "program": "dft", "energy_above_hull_meV_per_atom": 38, "band_gap_eV": 3.4, "magnetic_order": "none"}, "notes_on_the_results": {"notes": ["The gap with spin–orbit coupling is HSE06's, less the 0.02 eV that the coupling takes from the gap in r²SCAN on this structure."], "on_the_method": {"known_error": "In our tests on ten ionic halides to which it gave 4 to 6 eV, HSE06 was 1.1 to 2.6 eV narrower than the measured band gap."}}, "run_times": {"this_property": ["HSE06 single point with band energies (14 atoms, 12 k-points, bands at 4 k-points): 30 s on 16 vCPUs (Intel Xeon).", "r²SCAN single point (14 atoms, 24 k-points): 20 s on 4 vCPUs (Intel Xeon).", "r²SCAN single point (14 atoms, 80 k-points): 10 s on 16 vCPUs (AMD EPYC).", "r²SCAN single point with band energies (14 atoms, 24 k-points, bands at 56 k-points): 14 s on 16 vCPUs (Intel Xeon).", "r²SCAN single point with band energies (14 atoms, 24 k-points, bands at 10 k-points): 28 s on 4 vCPUs (Intel Xeon).", "r²SCAN+SOC single point with band energies (14 atoms, 24 k-points, with a search for the band edges over many further k-points): 46 s on 16 vCPUs (Intel Xeon).", "Together these used 30 vCPU-minutes.", "Of these, the runs added for a study of the band edges with spin–orbit coupling (methods run: r²SCAN, r²SCAN+SOC) used 22 vCPU-minutes.", "A calculation may also rest on runs that weren't added for it."]}}